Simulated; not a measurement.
{"formula": "RbEuF3", "space_group": "R-3c", "property": "magnetic ordering temperature, exchange couplings and magnons", "method": {"name": "r²SCAN+U (U = 5.4 eV on Eu) linear response, with a classical Monte Carlo", "program": "The DFT code and UppASD 6.0.2"}, "notes": ["These values belong to the calculated collinear order, which may well not be the real one, and another order would have others.", "The spins are turned slightly, with all the electrons free to relax, and the energy is mapped on E = −Σ J e·e over pairs of unit vectors, so a positive J favours parallel spins.", "The magnons are from linear spin-wave theory without anisotropy.", "The Curie–Weiss temperature is much rougher than an ordering temperature, and can have the wrong sign where couplings compete.", "A coupling's neighbours are the number of such pairs that an atom of its first site has, on average.", "The remaining notes are on the crystal's structure and ground state.", "r²SCAN can make the volume of a compound of divalent Eu 5% too small.", "r²SCAN can choose the wrong magnetic order in a metal."], "caution": "The crystal's structure or ground state is in some doubt; see the notes after the results.", "values": {"curie_temperature_K": 1.1, "mean_field_temperature_K": 1.5, "curie_weiss_temperature_K": 1.5, "model_keeps_the_order": true, "magnon_bandwidth_meV": 0.21, "spin_wave_stiffness_meV_Å2": 0.43, "exchange_stiffness_pJ_per_m": 0.01, "mean_spins_with_what_they_induce_μB": {"Eu": 7.0}, "chief_couplings": [{"pair": "Eu–Eu", "distance_Å": 4.68, "neighbours": 6, "J_meV": 0.06}]}, "structure": {"cell": {"a": 6.679, "c": 15.878}, "sites": [["Rb", "6a", 0, 0, 0.25], ["Eu", "6b", 0, 0, 0], ["F", "18e", 0.4183, 0, 0.25]], "relaxed_in": "r²SCAN", "starting_structure": "a calculated one, made by putting other elements into a structure from the Materials Project or the Crystallography Open Database and relaxing it with the learned potential PET-OMat"}, "ground_state": {"method": "r²SCAN", "program": "dft", "energy_above_hull_meV_per_atom": 51, "magnetic_order": "ferromagnetic", "kind_of_order_is_decided_in_this_method": false}, "notes_on_the_results": {"notes": ["Europium's couplings are weak, so they can be sensitive to the PAW data, to the U, and to the orbitals on which that acts, which here are orthogonalised pseudo-atomic ones.", "In this calculation it is an insulator.", "All of one atom's couplings add up to: Eu +0.39 meV. The model fades them out between 7 and 14 Å, and each sum is of the faded ones, though the chief couplings are given whole.", "In the model this order is stable against every small turn, so no spiral, canting or other order lies lower.", "The response is on a k-mesh of 108 points, with a smearing of 0.05 eV.", "The remaining notes are on the crystal's structure and ground state.", "The magnetic order is undecided, since the lowest states are too close to rank with confidence.", "r²SCAN puts europium's filled 4f states too high, which often closes a gap, and then makes its magnetic order unreliable. In that functional the crystal's electrons nearly fill whole bands, so the real one may well be a semiconductor."]}, "run_times": {"this_property": ["r²SCAN+U single point (10 atoms, 4×4×4 k-mesh, spin-polarised, light settings): 11 s on 4 vCPUs (Intel Xeon).", "r²SCAN+U single point with exchange couplings (10 atoms, 108 k-points, spin-polarised): 2.7 min on 4 vCPUs (Intel Xeon).", "UppASD, classical Heisenberg Monte Carlo temperature scan with the model's ground state and spin waves (2 spins and 98 couplings per cell, supercells of some thousands of spins): 92 s on 2 vCPUs (AMD EPYC).", "Together these used 15 vCPU-minutes."]}}